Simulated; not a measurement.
{"formula": "NaZn(CO3)(OH)", "space_group": "Pc", "property": "spin–orbit splittings at the band edges", "method": {"name": "r²SCAN with spin–orbit coupling", "program": "dft", "known_error": "In our tests on 11 semiconductors with no atom heavier than tellurium, r²SCAN's split-off energies were typically 5% under the measured ones (in Carrier and Wei, arXiv:cond-mat/0403409), while its gaps are usually too narrow, and its spin splittings have had only one test against measurement (Sakano et al., arXiv:1205.3005)."}, "notes": ["The bands, and so the gap, were made self-consistent with spin–orbit coupling, with no atom moved.", "The remaining notes are on the crystal's structure and ground state.", "The gap in r²SCAN is typically 20 to 30% too narrow, by our tests."], "values": {"r²SCAN_gap_without_the_coupling_eV": 4.26, "r²SCAN_gap_with_the_coupling_eV": 4.26, "valence_top_at": "Γ", "conduction_bottom_at": "Γ", "valence_spin_splitting_meV": 0, "valence_spin_splitting_coefficient_α_eV_Å": "under 0.05", "conduction_spin_splitting_meV": 0, "conduction_spin_splitting_coefficient_α_eV_Å": "under 0.05"}, "structure": {"cell": {"a": 3.36, "b": 5.452, "c": 9.245, "beta": 98.29}, "sites": [["Na", "2a", 0, 0.1647, 0], ["Zn", "2a", 0.4215, 0.3421, 0.3855], ["H", "2a", 0.8173, 0.0871, 0.2593], ["C", "2a", 0.4619, 0.2862, 0.6756], ["O", "2a", 0.3901, 0.4725, 0.5891], ["O", "2a", 0.4553, 0.313, 0.8143], ["O", "2a", 0.5397, 0.0774, 0.6235], ["O", "2a", 0.907, 0.1859, 0.3466]], "relaxed_in": "r²SCAN", "starting_structure": "a calculated one from the Open Quantum Materials Database"}, "ground_state": {"method": "r²SCAN", "program": "dft", "energy_above_hull_meV_per_atom": 0, "magnetic_order": "none"}, "notes_on_the_results": {"notes": ["Without the coupling, neither edge is a threefold level that lies clear of the other bands, so no split-off energy is given.", "Spins at the valence edge: the band's two branches lie within 1 meV of each other. Near Γ they have no splitting that is linear in k, or one with a coefficient under 0.05 eV Å. The fit gives about 0.007, which is too small to be resolved here.", "Spins at the conduction edge: the band's two branches lie within 1 meV of each other. Near Γ they have no splitting that is linear in k, or one with a coefficient under 0.05 eV Å."]}, "run_times": {"this_property": ["r²SCAN+SOC single point with band energies (16 atoms, 60 k-points, with a search for the band edges over many further k-points): 25 s on 16 vCPUs (AMD EPYC)."]}}